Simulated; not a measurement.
{"formula": "InN", "crystal": "InN", "space_group": "P6_3mc", "property": "how much a point defect lowers the lattice thermal conductivity", "of": {"defect": "C on In's site", "site": "2b (0.3333, 0.6667, -0.0022)", "charge": 1, "unpaired_electrons": 0, "guest's_distance_from_that_site_in_r²SCAN_Å": 0.71, "masses_amu": {"C": 12.0, "In": 114.8}, "1e20_per_cm3_as_percent_of_the_atoms": 0.16}, "series": ["Defects on In's site in InN, at a charge of +1, as scatterers of heat", "C on In's site in InN, at each charge, as a scatterer of heat", "C on In's site in different crystals, at a charge of +1, as a scatterer of heat"], "method": {"programs": "VASP 6.6.1 for the forces, phono3py 4.13 for three-phonon scattering and the Boltzmann equation, FourPhonon 1.3 for four-phonon scattering, and our own scripts for the sum over the three lowest branches, isotope scattering (by Tamura's formula), relaxations, force constants and T-matrix", "steps": ["The defect's spin and starting structure were taken from a separate search of ours in VASP, among several structures. By that search's energies in r²SCAN, set against HSE06's band edges, this is its stable charge for Fermi levels from 0 to 0.67 eV above the valence-band top, in a gap of 0.68 eV.", "It was relaxed in r²SCAN in supercells of 72 and 192 sites, and from r²SCAN's structure in HSE06 and in PBEsol in 72, each at that method's own lattice constants, in a uniform background charge. Since one k-point can distort a defect in the small supercell, r²SCAN relaxed it there with 3 symmetric ones, and the force that one alone then leaves was taken out of the other two methods' relaxations. Its distances and stretching constants are given for the large supercell in r²SCAN, and for the small one in the other two.", "In each of those, force constants were calculated for the guest and its first neighbours, and for any far-moved or spin-bearing atoms and their neighbours, by moves of ±0.02 Å, with symmetry used for equivalent atoms. In r²SCAN's small supercell that was done for the nearest 18 atoms, out to about the second neighbours, and every method takes the outer ones' part from there. HSE06 and PBEsol take the change from the small supercell to the large one from r²SCAN. Further out, to about 10 Å, the change in the force constants comes from the defect's strain and the pure crystal's third-order constants.", "Each phonon's rate of scattering is the T-matrix's, which holds to all orders for one defect in an endless crystal (after Mingo and others, 2010). It's averaged over the defect's orientations, multiplied by the concentration, and added to the phonon's other rates. A rate that is given for a frequency is a weighted mean over the phonons within about 12% of it, each scaled to it as the fourth power (or within about 20% and as the square, for the pure crystal's). So near a sharp resonance it can be far from the rate at that very frequency. Mass and bonds interfere, so their separate parts don't add up to the whole. A resonance here is a frequency at which one scattering channel's phase shift rises through an odd multiple of π/2, where that channel scatters as strongly as it can. It may be sharp or very broad, and is counted only if the shift goes on by at least 0.1π before it falls back. The shifts are found with the crystal's spectrum smoothed over about 0.2% of its highest frequency, so a resonance that needs a sharper feature of that spectrum, such as a flat band's edge, isn't counted. In 200 tests on coarser grids of frequencies and wavevectors, 96% gave the same result within 3%. In the others the lowest resonance moved by up to 60%, or was found on only one grid.", "The pure crystal was relaxed in each method, at 0 K and with no thermal expansion. HSE06's was relaxed in r²SCAN with the hybrid's change in the forces and stress added, as found in a supercell of 72 atoms.", "Its harmonic force constants come from moving each atom by ±0.02 Å, in r²SCAN in a supercell of 192 atoms. HSE06's and PBEsol's are those, plus the method's own difference from r²SCAN in 72 atoms. Each supercell has one k-point, away from Γ, and a cutoff of 420 eV. The dipoles' long-range part has VASP's Born charges in PBEsol, and the electronic permittivity in HSE06 from our DFT code. It's multiplied by 1.08 in HSE06 and 0.89 in PBEsol, as fitted to their distant force constants.", "Its third- and fourth-order constants were fitted to the forces in small, randomly shaken supercells, in r²SCAN and in PBEsol. HSE06 has no fit of its own. It takes r²SCAN's, with the third order multiplied by 1.02, the ratio of the two methods' cubic forces in one shaken supercell.", "The conductivity is the lattice's alone, with three-phonon, four-phonon and natural isotope scattering, and is a mean over directions unless one is named. Relaxation times were summed over a mesh of 10,625 wavevectors, except in the three lowest branches, which our own script summed over 6,000 distinct ones that crowd towards Γ. There the three- and four-phonon rates are interpolated, with the three-phonon ones near Γ calculated on meshes two and four times as fine. For longer waves than were calculated, both are taken to fall as the square of the frequency. What the full solution of the Boltzmann equation adds to the relaxation times' result was taken from a mesh of 2,025 wavevectors, and the tunnelling between branches was added."], "known_error": "This method missed our pass mark against measurements at 300 K. For 11 impurities that give few free carriers, r²SCAN's added thermal resistivity is typically off by a factor of 1.6, either way, where the mark was 1.5. The worst three are off by 2.5 to 3, and the conductivity itself typically by 22%. Of 21 pairs of their samples that differ clearly, 15 are in the right order. A twelfth impurity gave no result. It's much worse for dopants that give free carriers. For five in Si, 3C-SiC and GaN, the measured added resistivity is typically four times r²SCAN's, and can be far more, probably because the carriers' own scattering is left out. So these values aren't those of a crystal with that many free carriers. The change in the force constants is cut off beyond the nearest atoms, in every method alike. Against r²SCAN's own forces for a frozen sound wave, on ten dopants, that put the bonds' part of the scattering off by about 10% in the middle of the acoustic band, and by a typical factor of 1.5 (2.7 at worst) at the lowest frequencies tested, either way. Against published calculations of 12 defects, r²SCAN's added resistivity is within 40% for nine. For three shallow dopants it's about two to four times smaller than theirs, which we haven't explained."}, "results": {"r²SCAN": {"mean_conductivity_at_300_K_without_free_carriers_W_per_m_K": {"pure": 114, "1e17 per cm³": 113, "1e18 per cm³": 104, "1e19 per cm³": 68.7, "1e20 per cm³": 23.8, "1e21 per cm³": 6.61}, "defects_per_cm3_that_lower_it_by": {"a tenth": 1.3e+18, "half": 1.7e+19}, "with_1e20_defects_per_cm3": {"fall_at_300_K_percent": 79, "added_thermal_resistivity_at_300_K_m_K_per_kW": 33, "conductivity_at_300_K_with_part_of_the_scattering_W_per_m_K": {"the change of mass alone": 65.0, "the change of the bonds alone": 23.5}, "other_conductivities_W_per_m_K": {"across c, at 300 K": {"pure": 111, "with_defects": 22.5}, "along c, at 300 K": {"pure": 120, "with_defects": 26.3}, "at 200 K": {"pure": 196, "with_defects": 29.1}, "at 400 K": {"pure": 78.2, "with_defects": 20.5}, "at 600 K": {"pure": 46.4, "with_defects": 16.3}, "with boundaries that limit free paths to 20 nm, at 300 K": {"pure": 12.7, "with_defects": 7.44}, "with boundaries that limit free paths to 100 nm, at 300 K": {"pure": 35.3, "with_defects": 12.1}, "with boundaries that limit free paths to 1000 nm, at 300 K": {"pure": 80.0, "with_defects": 16.7}}, "below_which_half_of_the_heat_is_carried_by_relaxation_times_at_300_K": {"frequency_THz": {"pure": 2.7}, "free_path_nm": {"pure": 260}}, "mean_scattering_rates_of_phonons_at_300_K_per_ns": {"0.5 THz": {"by_the_defects": 0.21, "by_their_mass_alone": 0.016, "by_their_bonds_alone": 0.19}, "1 THz": {"by_the_defects": 6.5, "by_their_mass_alone": 0.23, "by_their_bonds_alone": 6.7, "in_the_pure_crystal": 3.0}, "1.5 THz": {"by_the_defects": 110, "by_their_mass_alone": 1.0, "by_their_bonds_alone": 120, "in_the_pure_crystal": 5.3}, "2 THz": {"by_the_defects": 61, "by_their_mass_alone": 3.0, "by_their_bonds_alone": 59, "in_the_pure_crystal": 11}, "3 THz": {"by_the_defects": 96, "by_their_mass_alone": 22, "by_their_bonds_alone": 97, "in_the_pure_crystal": 38}, "4 THz": {"by_the_defects": 110, "by_their_mass_alone": 52, "by_their_bonds_alone": 110, "in_the_pure_crystal": 25}}}, "lowest_resonance": {"frequency_THz": 1.5}, "the_guest's_neighbours": [{"to": "1 N", "stretching_constant_eV_per_Å2": 13.6}, {"to": "2 N", "distance_Å": 1.42, "stretching_constant_eV_per_Å2": 11.2}, {"to": "1 N", "distance_Å": 3.01, "stretching_constant_eV_per_Å2": -0.6}], "In's_neighbours_in_the_pure_crystal": [{"to": "3 N", "distance_Å": 2.16, "stretching_constant_eV_per_Å2": 7.0}, {"to": "1 N", "distance_Å": 2.17, "stretching_constant_eV_per_Å2": 6.5}], "principal_stiffnesses_against_moving_that_atom_alone_eV_per_Å2": {"C": [19.3, 31.7, 34.0], "In in the pure crystal": [13.9, 14.7, 14.7]}}, "HSE06": {"mean_conductivity_at_300_K_without_free_carriers_W_per_m_K": {"pure": 128, "1e17 per cm³": 126, "1e18 per cm³": 114, "1e19 per cm³": 71.4, "1e20 per cm³": 21.0, "1e21 per cm³": 4.52}, "defects_per_cm3_that_lower_it_by": {"a tenth": 8.8e+17, "half": 1.3e+19}, "with_1e20_defects_per_cm3": {"fall_at_300_K_percent": 84, "added_thermal_resistivity_at_300_K_m_K_per_kW": 40, "conductivity_at_300_K_with_part_of_the_scattering_W_per_m_K": {"the change of mass alone": 71.6, "the change of the bonds alone": 21.0}, "other_conductivities_W_per_m_K": {"across c, at 300 K": {"pure": 126, "with_defects": 19.9}, "along c, at 300 K": {"pure": 132, "with_defects": 23.2}, "at 200 K": {"pure": 221, "with_defects": 23.8}, "at 400 K": {"pure": 87.6, "with_defects": 18.9}, "at 600 K": {"pure": 52.0, "with_defects": 15.7}, "with boundaries that limit free paths to 20 nm, at 300 K": {"pure": 13.3, "with_defects": 7.76}, "with boundaries that limit free paths to 100 nm, at 300 K": {"pure": 37.6, "with_defects": 12.8}, "with boundaries that limit free paths to 1000 nm, at 300 K": {"pure": 87.7, "with_defects": 16.4}}, "below_which_half_of_the_heat_is_carried_by_relaxation_times_at_300_K": {"frequency_THz": {"pure": 2.8}, "free_path_nm": {"pure": 280}}, "mean_scattering_rates_of_phonons_at_300_K_per_ns": {"0.5 THz": {"by_the_defects": 1.7, "by_their_mass_alone": 0.014, "by_their_bonds_alone": 1.8, "in_the_pure_crystal": 1.1}, "1 THz": {"by_the_defects": 240, "by_their_mass_alone": 0.21, "by_their_bonds_alone": 190, "in_the_pure_crystal": 2.6}, "1.5 THz": {"by_the_defects": 26, "by_their_mass_alone": 0.94, "by_their_bonds_alone": 23, "in_the_pure_crystal": 4.8}, "2 THz": {"by_the_defects": 43, "by_their_mass_alone": 2.7, "by_their_bonds_alone": 42, "in_the_pure_crystal": 9.6}, "3 THz": {"by_the_defects": 96, "by_their_mass_alone": 18, "by_their_bonds_alone": 97, "in_the_pure_crystal": 38}, "4 THz": {"by_the_defects": 110, "by_their_mass_alone": 47, "by_their_bonds_alone": 110, "in_the_pure_crystal": 25}}}, "lowest_resonance": {"frequency_THz": 0.94}, "the_guest's_neighbours": [{"to": "1 N"}, {"to": "2 N", "distance_Å": 1.42, "stretching_constant_eV_per_Å2": 11.9}, {"to": "1 N", "distance_Å": 3.1, "stretching_constant_eV_per_Å2": -0.4}], "In's_neighbours_in_the_pure_crystal": [{"to": "4 N", "distance_Å": 2.16, "stretching_constant_eV_per_Å2": 6.9}], "principal_stiffnesses_against_moving_that_atom_alone_eV_per_Å2": {"C": [21.0, 33.6, 37.8], "In in the pure crystal": [14.2, 15.1, 15.1]}}, "PBEsol": {"mean_conductivity_at_300_K_without_free_carriers_W_per_m_K": {"pure": 109, "1e17 per cm³": 108, "1e18 per cm³": 99.7, "1e19 per cm³": 66.2, "1e20 per cm³": 23.4, "1e21 per cm³": 6.54}, "defects_per_cm3_that_lower_it_by": {"a tenth": 1.3e+18, "half": 1.8e+19}, "with_1e20_defects_per_cm3": {"fall_at_300_K_percent": 79, "added_thermal_resistivity_at_300_K_m_K_per_kW": 34, "conductivity_at_300_K_with_part_of_the_scattering_W_per_m_K": {"the change of mass alone": 62.9, "the change of the bonds alone": 23.2}, "other_conductivities_W_per_m_K": {"across c, at 300 K": {"pure": 106, "with_defects": 22.1}, "along c, at 300 K": {"pure": 115, "with_defects": 25.8}, "at 200 K": {"pure": 188, "with_defects": 28.8}, "at 400 K": {"pure": 74.4, "with_defects": 20.0}, "at 600 K": {"pure": 43.9, "with_defects": 15.8}, "with boundaries that limit free paths to 20 nm, at 300 K": {"pure": 12.3, "with_defects": 7.26}, "with boundaries that limit free paths to 100 nm, at 300 K": {"pure": 33.9, "with_defects": 11.9}, "with boundaries that limit free paths to 1000 nm, at 300 K": {"pure": 76.4, "with_defects": 16.5}}, "below_which_half_of_the_heat_is_carried_by_relaxation_times_at_300_K": {"frequency_THz": {"pure": 2.6}, "free_path_nm": {"pure": 280}}, "mean_scattering_rates_of_phonons_at_300_K_per_ns": {"0.5 THz": {"by_the_defects": 0.21, "by_their_mass_alone": 0.017, "by_their_bonds_alone": 0.19}, "1 THz": {"by_the_defects": 6.6, "by_their_mass_alone": 0.24, "by_their_bonds_alone": 7.0, "in_the_pure_crystal": 3.1}, "1.5 THz": {"by_the_defects": 110, "by_their_mass_alone": 1.1, "by_their_bonds_alone": 110, "in_the_pure_crystal": 5.5}, "2 THz": {"by_the_defects": 59, "by_their_mass_alone": 3.1, "by_their_bonds_alone": 59, "in_the_pure_crystal": 11}, "3 THz": {"by_the_defects": 92, "by_their_mass_alone": 23, "by_their_bonds_alone": 93, "in_the_pure_crystal": 37}, "4 THz": {"by_the_defects": 100, "by_their_mass_alone": 54, "by_their_bonds_alone": 98, "in_the_pure_crystal": 23}}}, "lowest_resonance": {"frequency_THz": 1.5}, "the_guest's_neighbours": [{"to": "3 N", "distance_Å": 1.41, "stretching_constant_eV_per_Å2": 12.7}, {"to": "1 N", "distance_Å": 3.03, "stretching_constant_eV_per_Å2": -0.5}], "In's_neighbours_in_the_pure_crystal": [{"to": "4 N", "distance_Å": 2.16, "stretching_constant_eV_per_Å2": 6.8}], "principal_stiffnesses_against_moving_that_atom_alone_eV_per_Å2": {"C": [17.5, 32.8, 34.9], "In in the pure crystal": [13.5, 14.2, 14.2]}}}, "structure": {"host": {"cell_in_Å": {"r²SCAN": {"a": 3.552, "c": 5.729}, "HSE06": {"a": 3.541, "c": 5.712}, "PBEsol": {"a": 3.538, "c": 5.716}}, "sites_in_r²SCAN": [["In", "2b", 0.3333, 0.6667, -0.0022], ["N", "2b", 0.3333, 0.6667, 0.3772]], "starting_structure": "a measured one from the Crystallography Open Database"}, "the_guest's_place_in_r²SCAN_as_fractions_of_the_cell": [0.551, 0.775, 0.036], "nearby_atoms_in_r²SCAN_in_Å_from_the_guest_with_x_along_a_and_y_in_the_plane_of_a_and_b": [["C", 0.0, 0.0, 0.0], ["N", -0.3, -0.17, 1.36], ["N", 0.85, -0.93, -0.66], ["N", -0.38, 1.2, -0.66], ["In", 2.99, -0.25, -0.18], ["In", 1.28, 2.72, -0.18], ["N", -2.48, -1.43, -0.93], ["In", 1.24, -1.33, 2.55], ["In", -0.53, 1.73, 2.56], ["In", 1.09, -1.28, -2.99], ["In", -0.56, 1.58, -2.99], ["In", -2.33, 2.6, -0.18], ["In", 1.09, -3.32, -0.18], ["N", 3.03, -0.3, 1.97], ["N", 1.25, 2.77, 1.97], ["N", 3.03, 1.75, -0.91], ["In", -2.35, -1.36, 2.46], ["N", -0.66, -0.38, -3.8]]}, "notes": {"on all the methods": ["These values are for this defect alone, spread at random, with no clusters or precipitates. The higher concentrations may be far more than the crystal can dissolve.", "A charged defect comes with free carriers or with other defects that balance its charge, and their own scattering is left out, as is any heat that carriers conduct. For a shallow dopant, the free carriers can scatter more than the dopant does.", "The charge's pull on the ions is included only within the supercell. In 16 tests in r²SCAN, carrying it on to 11 Å by Coulomb's law typically raised the added resistivity by about 10% (from −4 to +21%), so it's probably a little low here, unless other charges screen that pull. The rates at the lowest frequencies typically rose by half, and at most nearly threefold, while some others fell. In 56 more tests it moved the lowest resonance by over 10% in about a tenth, and at most by a factor of two.", "In r²SCAN the guest has moved 0.7 Å off the site of the In that it replaces, so it isn't a plain substitution.", "Spin–orbit coupling is left out.", "In r²SCAN, the added resistivity at 1e20 per cm³ changes by 2.5% without the finest mesh of wavevectors, by relaxation times, and by 0.79% if the second neighbours' own force constants come from the strain alone.", "In the small supercell, one k-point leaves a force of up to 0.14 eV/Å in r²SCAN on the structure that was relaxed with several. So the defect feels its periodic images strongly there, and the other methods' differences from r²SCAN are less sure.", "The pure crystal's band gap closes, or nearly so, at Γ in PBEsol. The supercells' k-points avoid Γ, and have a gap.", "The pure crystal's own force constants and scattering rates were calculated once beforehand, in 780 core-hours, which the runs below leave out.", "VASP prints its BRMIX warning once in a charged cell's first, rough run, since that starts from neutral atoms' density. That one is harmless."], "on HSE06": ["An atom beside the defect is held so loosely that it would move by 0.20 Å (root mean square) along its softest direction at 300 K, against 0.07 Å in the pure crystal. Harmonic force constants describe that poorly, so these values are rough."]}, "run_times": ["r²SCAN relaxation in VASP, 4 runs (72 to 192 atoms): 1,095 to 1,964 s each on 32 vCPUs (AMD EPYC, Intel Xeon).", "r²SCAN relaxation in VASP (72 atoms): 188 s on 16 vCPUs (AMD EPYC).", "r²SCAN force constants in VASP, 4 runs (72 atoms): 1,927 to 2,150 s each on 16 vCPUs (AMD EPYC, Intel Xeon).", "the change in the force constants, and the supercell's stability, 4 runs: 1 to 2 s each on 4 vCPUs (AMD EPYC).", "r²SCAN force constants in VASP, 9 runs (192 atoms): 3,667 to 7,792 s each on 32 vCPUs (AMD EPYC, Intel Xeon).", "the T-matrix, and the Boltzmann equation in phono3py, 3 runs: 185 to 276 s each on 16 vCPUs (AMD EPYC, Intel Xeon).", "the scattering's phase shifts, for any resonances, 3 runs: 48 to 63 s each on 16 vCPUs (AMD EPYC, Intel Xeon).", "HSE06 relaxation in VASP, 2 runs (72 atoms): 539 to 1,714 s each on 32 vCPUs (Intel Xeon).", "HSE06 force constants in VASP, 9 runs (72 atoms): 1,900 to 2,314 s each on 32 vCPUs (AMD EPYC, Intel Xeon).", "PBEsol relaxation in VASP (72 atoms): 608 s on 16 vCPUs (Intel Xeon).", "PBEsol force constants in VASP, 2 runs (72 atoms): 358 to 2,721 s each on 16 vCPUs (AMD EPYC, Intel Xeon)."]}